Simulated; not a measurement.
{"formula": "Sc5S7", "space_group": "C2/m", "property": "Bader charges", "method": {"name": "r²SCAN, with Bader's analysis of the density", "program": "our DFT code", "known_error": "In our tests on over 100 crystals, our DFT code's and VASP's mean charges of an element differed by 0.01 e in the median, and by about 0.3 e at most, in perchlorates, where our DFT code's match a calculation with all the electrons."}, "notes": ["Sites are numbered by element in the order of the structure's list, and are given only where an element's atoms differ by 0.05 e or more.", "A Bader charge is not an oxidation state: in a salt it's usually smaller, and in an alloy it also counts how the atoms share the space.", "Our own script averages the atoms' charges, and gives any maximum of the density on a bond between two like atoms of a non-metal or metalloid to those atoms.", "Electrons between the atoms, as in an electride, count as an atom's unless the density has a maximum there."], "structure": {"cell": {"a": 12.052, "b": 3.58, "c": 11.069, "beta": 104.26}, "sites": [["Sc", "2a", 0, 0, 0], ["Sc", "4i", 0.1123, 0, 0.4224], ["Sc", "4i", 0.3003, 0, 0.1852], ["S", "2d", 0, 0.5, 0.5], ["S", "4i", 0.0401, 0, 0.7857], ["S", "4i", 0.2592, 0, 0.6453], ["S", "4i", 0.3419, 0, 0.9489]], "relaxed_in": "r²SCAN", "starting_structure": "a calculated one, made by putting other elements into a structure from the Materials Project or the Crystallography Open Database and relaxing it with the learned potential PET-OMat"}, "values": {"mean_charges_e": {"Sc": 1.84, "S": -1.31}, "charges_of_unlike_sites_e": {"S1": -1.33, "S2": -1.27, "S3": -1.34, "S4": -1.32}, "mean_basin_volumes_Å3": {"Sc": 10.3, "S": 25.7}}, "ground_state": {"method": "r²SCAN", "program": "our DFT code", "energy_above_hull_meV_per_atom": 51, "magnetic_order": "none"}, "run_times": {"this_property": ["Our DFT code, r²SCAN single point with Bader charges (12 atoms, 432 k-points): 13 s on 16 vCPUs (AMD EPYC)."]}}